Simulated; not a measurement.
{"material": "amorphous As₃₅Te₆₀Se₅", "nominal_atomic_percent": {"As": 35.0, "Se": 5.0, "Te": 60.0}, "how_its_cells_were_made": "A learned potential (a NEP) cooled 6 melts of about 100 atoms (starting temperature 1200 K) at 0.7 K/ps, under 0.3 GPa, and another, PET-MAD, annealed them. VASP, in r²SCAN+rVV10 without spin, then relaxed each glass's atoms and volume at 0 K. The melts were cooled under a load, which was chosen to bring six trial glasses near their measured densities. So fast a quench leaves more disorder than a real glass has, and the composition may really crystallise or unmix.", "cell": "Number 5 of 6. One cell's values scatter about the glass's.", "atoms_in_the_cell": {"As": 34, "Se": 5, "Te": 59}, "structure": {"method": "A learned potential's quench, last relaxed in r²SCAN+rVV10 by our DFT code.", "cubic_cell_side_angstrom": 14.766, "positions_angstrom": {"As": [[13.49, 14.2, 2.61], [11.78, 6.33, 0.28], [13.51, 13.63, 13.92], [6.47, 10.53, 1.53], [7.72, 8.24, 13.59], [14.5, 2.3, 8.37], [9.27, 6.63, 10.8], [1.44, 8.36, 2.59], [0.57, 14.07, 5.67], [4.22, 9.27, 7.5], [2.31, 13.58, 12.31], [13.11, 2.65, 10.56], [10.82, 14.56, 8.59], [11.58, 6.56, 5.82], [9.29, 1.72, 8.88], [14.58, 8.68, 5.72], [5.34, 12.43, 8.91], [13.29, 5.96, 2.26], [12.73, 2.99, 6.69], [11.1, 12.82, 13.87], [4.33, 1.09, 8.48], [3.57, 8.7, 3.87], [13.0, 8.61, 10.39], [7.23, 8.52, 2.83], [8.09, 1.75, 6.66], [6.34, 4.3, 0.31], [9.21, 3.84, 5.81], [6.36, 14.68, 9.44], [3.78, 2.0, 10.76], [5.43, 7.67, 8.99], [8.26, 2.82, 14.52], [1.68, 0.68, 10.78], [0.01, 7.63, 8.94], [0.46, 1.65, 4.89]], "Se": [[12.2, 8.89, 5.87], [11.2, 6.21, 3.48], [9.92, 8.02, 12.62], [0.39, 10.12, 3.86], [13.2, 13.3, 4.8]], "Te": [[7.4, 6.92, 7.43], [1.92, 0.17, 14.5], [10.96, 2.57, 4.29], [9.19, 12.71, 9.66], [5.99, 1.41, 4.17], [2.95, 13.46, 8.66], [0.49, 10.63, 7.45], [2.62, 7.18, 12.14], [10.95, 7.62, 9.03], [5.93, 10.06, 5.62], [13.32, 5.77, 12.99], [0.37, 5.31, 10.16], [4.92, 3.9, 5.45], [8.03, 10.79, 14.23], [2.41, 1.43, 3.21], [0.08, 8.02, 13.9], [2.27, 4.49, 3.08], [7.69, 0.35, 0.2], [10.78, 11.39, 11.48], [13.86, 3.37, 2.18], [7.52, 4.74, 4.01], [5.06, 7.06, 2.5], [10.43, 11.57, 2.86], [3.99, 13.48, 0.95], [2.52, 4.49, 0.3], [0.03, 12.2, 12.14], [1.92, 9.06, 10.06], [14.04, 12.04, 1.19], [0.39, 2.34, 12.37], [10.95, 14.18, 1.88], [13.88, 5.29, 6.13], [7.77, 12.17, 3.14], [6.81, 9.39, 10.46], [8.33, 9.47, 6.88], [4.05, 8.8, 13.85], [2.1, 3.23, 6.6], [10.3, 4.4, 11.8], [12.19, 0.18, 10.84], [7.77, 13.07, 6.72], [5.28, 13.76, 5.22], [4.43, 2.53, 0.02], [6.02, 3.75, 8.0], [10.98, 3.74, 8.64], [6.29, 5.17, 12.56], [5.55, 0.36, 11.93], [9.55, 14.73, 5.32], [2.86, 4.76, 9.03], [13.0, 10.92, 9.05], [4.91, 11.23, 11.19], [12.46, 8.86, 0.54], [11.89, 2.4, 0.44], [7.71, 3.08, 11.41], [3.06, 7.31, 6.06], [2.65, 13.19, 3.36], [14.31, 14.48, 8.08], [9.84, 0.19, 12.93], [8.67, 7.24, 1.09], [2.1, 10.08, 0.6], [9.71, 3.62, 1.88]]}}, "density": {"method": "The volume that VASP's r²SCAN+rVV10 gave after the learned potential's quench.", "known_error": "It was about 4% under the measured density in 32 chalcogenide glasses and films.", "g_per_cm3": 5.4}, "thermal_conductivity": {"method": "Calculated by the harmonic theory of Allen and Feldman, in r²SCAN+rVV10 without spin, by our plane-wave PAW DFT code. That relaxed the cell's atoms again at its volume, to 0.003 eV/Å, and found its force constants by perturbation theory, at 300 eV and Γ. They were interpolated to 4×4×4 wavevectors. The long-ranged forces of the Born charges are left out in this cell, where the filled and empty levels at that k-point, which may be a defect's, lie within 0.5 eV, and the levels there are smeared by 0.05 eV. A mode's diffusivity sums its couplings to the others by the heat flux, and we gave that sum's delta function a Gaussian's standard deviation of 0.29 meV, which is four spacings of the lower half of the modes. The modes have Bose–Einstein statistics, and the structure is frozen at every temperature. Anharmonicity, the long free paths of sound waves, any electrons' heat and a film's interfaces are left out.", "known_error": "It usually reads low, and it failed its check on changes. For about 35 chalcogenide glasses and films at room temperature, it gave a median of about 0.75 of the measured value, and 0.6 to 1.15 for eight in ten. Most bulk selenides read about 0.7, as did Ge₂Sb₂Te₅, the best-measured film, while one laboratory's films and two Te-rich glasses mostly read high. It followed the changes among bulk Ge–Ga–Se glasses, but among like tellurides it did worse than assuming none. Other temperatures are unchecked, and many such glasses soften or crystallise below 600 K.", "cautions": ["Some of these results are doubtful; see the notes after them."], "at_300_k_w_per_m_k": 0.137, "along_x_y_and_z_at_300_k_w_per_m_k": [0.145, 0.111, 0.155], "by_temperature_w_per_m_k": {"100 K": 0.13, "150 K": 0.134, "200 K": 0.136, "250 K": 0.137, "300 K": 0.137, "400 K": 0.138, "500 K": 0.138, "600 K": 0.138}, "notes_on_the_results": {"cautions": ["In this cell, some interpolated modes away from Γ are imaginary, and are left out."]}}, "run_times": ["r²SCAN+rVV10 relaxation, perturbation theory and Allen–Feldman sums in our DFT code (98 atoms): 1,297 s on 16 vCPUs (AMD EPYC)."]}